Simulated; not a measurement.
{"formula": "Bi2Fe2O7", "space_group": "Fd-3m", "property": "relaxed structure and formation energy", "method": {"name": "r²SCAN+U (U = 2.5 eV on Fe)", "program": "dft", "known_error": "On oxides and halides with a U in our tests, it missed measured formation enthalpies by 0.03 eV per atom and volumes by 1% on average. Its competing phases and elements may have used any of our builds. Put on one zero, their energies agreed within 0.13 meV per atom in nine of ten, but about one magnetic run in fifty ended in another state."}, "notes": ["A learned potential took the relaxation's first steps, and DFT finished it. No distortion of lower symmetry was looked for, except any that an order of spins or orbitals brings, so the crystal may be unstable against one.", "The values with spin–orbit coupling rest on a further run, with no atom moved and the spins started along c. All the others leave it out. In our tests on four compounds of Pb, formation energies lay 0.12 eV per atom below measured enthalpies on average without the coupling, and 0.03 below with it.", "The hull is built from a list of measured and predicted phases of these elements, in the same method. Most of those were relaxed by a learned potential and then loosely by DFT, which in a few left the potential's cell as it was.", "The energies of the metals with a U, and of O₂, F₂ and Cl₂, each have a shift that is fitted to measured formation enthalpies.", "The states at the Fermi level are averaged over about 0.1 eV.", "A label such as O1 counts that element's sites, in the structure's order.", "The formation energy is relative to rhombohedral Bi, Fe's fitted energy and O₂'s fitted energy.", "r²SCAN+U can choose the wrong magnetic order, or give one to a crystal that really has none."], "caution": "Some of these results are doubtful; see the notes after them.", "structure": {"origin_choice": 2, "cell": {"a": 10.253}, "sites": [["Bi", "16c", 0, 0, 0], ["Fe", "16d", 0.5, 0.5, 0.5], ["O", "8a", 0.125, 0.125, 0.125], ["O", "48f", 0.4251, 0.125, 0.125]], "relaxed_in": "r²SCAN+U (U = 2.5 eV on Fe)", "before_relaxation": {"source": "a guess, made by putting other elements into another crystal's structure, and relaxing or resizing it with learned potentials", "space_group": "Fd-3m", "origin_choice": 2, "cell": {"a": 10.04}, "sites": [["Bi", "16c", 0, 0, 0], ["Fe", "16d", 0.5, 0.5, 0.5], ["O", "8a", 0.125, 0.125, 0.125], ["O", "48f", 0.4272, 0.125, 0.125]]}}, "values": {"formation_energy_eV_per_atom": -1.29, "energy_above_hull_meV_per_atom": 138, "band_gap_eV": 0.0, "states_at_fermi_level_per_eV_per_atom": 0.34, "unenhanced_sommerfeld_coefficient_mJ_per_K2_per_mol_of_atoms": 0.81, "density_g_per_cm3": 7.91, "volume_Å3_per_atom": 12.25, "magnetic_order": "ferromagnetic", "kind_of_order_is_decided_in_this_method": false, "net_moment_μB_per_formula_unit": 8.0, "formation_energy_with_spin_orbit_eV_per_atom": -1.194, "band_gap_with_spin_orbit_eV": 0.0, "states_at_fermi_level_with_spin_orbit_per_eV_per_atom": 0.4, "dimensions_of_bonding": 3, "is_polar": false, "nearest_neighbours_Å": {"Fe–O": 1.97, "Bi–O": 2.22}, "neighbours": {"Bi": "8 O (2 at 2.22 and 6 at 2.55 Å, the nearest two 180° apart)", "Fe": "6 O at 1.97 Å [FeO₆ octahedron, angles 85 to 95°]", "O1": "4 Bi at 2.22 Å", "O2": "2 Fe at 1.97 Å (134° apart) and 2 Bi at 2.55 Å"}, "shortest_distances_of_other_pairs_Å": {"Bi–Bi": 3.63, "Bi–Fe": 3.63, "Fe–Fe": 3.63}, "lowest_mixture_of_other_formulas": [{"formula": "BiO2", "space_group": "C2/c", "share_of_atoms": 0.545, "formation_energy_eV_per_atom": -1.199, "structure_is_from": "the Materials Project"}, {"formula": "Fe2O3", "space_group": "R-3c", "share_of_atoms": 0.455, "formation_energy_eV_per_atom": -1.703, "structure_is_from": "the Materials Project"}], "energy_above_that_mixture_meV_per_atom": 138, "lower_form_from_the_search_of_magnetic_orders": {"space_group": "R3m", "cell": {"a": 7.206, "c": 18.092}, "sites": [["Bi", "3a", 0, 0, 0], ["Bi", "9b", 0.1662, 0.8338, 0.8322], ["Fe", "3a", 0, 0, 0.5155], ["Fe", "9b", 0.165, 0.835, 0.3436], ["O", "3a", 0, 0, 0.1168], ["O", "3a", 0, 0, 0.871], ["O", "9b", 0.1325, 0.8675, 0.7062], ["O", "9b", 0.1332, 0.8668, 0.4556], ["O", "9b", 0.1986, 0.8014, 0.9898], ["O", "9b", 0.2044, 0.7956, 0.2379]]}}, "notes_on_the_results": {"notes": ["Another state ties with parallel spins, which are shown by convention.", "Through its 8 O, Bi shares edges with 6 Bi and 6 Fe. Through its 6 O, Fe shares edges with 6 Bi, and corners with 6 Fe (Fe–O–Fe 134°).", "The search of magnetic orders also led to another form, with space group R3m and 12.33 Å³ per atom, which is 4 meV per atom lower. That form is ferromagnetic, with moments of up to 3.67 μB within atomic spheres.", "Neighbours in that form: Bi1 has 8 O at 2.11 to 2.61 Å. Bi2 has 8 O at 2.19 to 2.88 Å. Fe1 has 6 O (3 at 1.90 and 3 at 1.98 Å) [FeO₆ octahedron, angles 86 to 94°]. Fe2 has 6 O at 1.93 to 2.07 Å [FeO₆ octahedron, angles 82 to 98°]. O1 and O2 have 4 Bi at 2.11 to 2.33 Å. O3 and O5 have 2 Fe at 1.93 to 1.99 Å (132 to 134° apart) and 2 Bi (1 at 2.32 to 2.49 and 1 at 2.61 to 2.88 Å). O4 and O6 have 2 Fe at 1.90 to 2.07 Å (134 to 137° apart) and 2 Bi at 2.44 to 2.69 Å. The shortest Bi–Fe distance is 3.50 Å, Fe–Fe 3.57 Å and Bi–Bi 3.59 Å.", "The other values and the later notes are of the crystal, and not of that form.", "Learned potentials relaxed some other structures of this formula and put them higher, and DFT didn't calculate them. The nearest is in space group P-1, and is estimated to lie about 80 meV per atom higher.", "The relaxed crystal is itself among the listed phases, one built by analogy with a form of Bi₂Ru₂O₇.", "The magnetic order is undecided, since the lowest states are too close to rank with confidence.", "The Fe ions lie on a symmetry axis and, by a rough count from the net moment, may have their d level partly filled. Uniform strains that split it led to no clearly lower state, but no run started from a Jahn–Teller distortion that alternates from ion to ion. So r²SCAN+U could have missed a gap that needs such a distortion, or an order of the orbitals or charges.", "Occupations of the d shells' natural orbitals, out of 1 for each spin, with U = 2.5 eV on Fe: Fe, majority 0.99 × 3, 0.89 × 2 and minority 0.30 × 2, 0.14 × 2, 0.09.", "The electrons with a U may settle in several states, and this is the lowest that a search found in this cell.", "The crystal comes out as a metal with its U, which suits insulators: a U favours moments, and an order of charges or orbitals that would open a gap can be missed."]}, "run_times": {"relaxation_and_ground_state": ["The learned potential PET-OMat, first guess at the structure, which DFT may not use (22 atoms): 12 s on 4 vCPUs (Intel Xeon).", "r²SCAN+U single point, 21 runs (22 atoms): from 9 s (3×3×3 k-mesh, spin-polarised, light settings) to 65 s (4×4×4 k-mesh, spin-polarised) on 4 vCPUs (AMD EPYC), summing to 7.5 min.", "r²SCAN+U single point, 9 runs (spin-polarised): from 10 s (22 atoms, 5×5×5 k-mesh, light settings) to 67 s (44 atoms, 256 k-points) on 16 vCPUs (AMD EPYC), summing to 3.1 min.", "r²SCAN+U search for the lowest filling of the orbitals, 5 runs (spin-polarised, light settings): from 7 s (22 atoms, 2×2×2 k-mesh) to 11 min (44 atoms, 4 k-points) on 4 vCPUs, summing to 12 min.", "r²SCAN+U relaxation, 6 runs (spin-polarised): from 13 s (22 atoms, 5×5×5 k-mesh, 5 steps) to 78 s (44 atoms, 72 k-points, 8 steps) on 16 vCPUs, summing to 4.3 min.", "r²SCAN+U single point, 3 runs (44 atoms, spin-polarised): from 15 s (25 k-points) to 83 s (196 k-points) on 16 vCPUs (AMD EPYC), summing to 1.9 min.", "r²SCAN+U relaxation (44 atoms, 108 k-points, spin-polarised, 17 steps): 3.2 min on 16 vCPUs (AMD EPYC).", "r²SCAN+U single point with band energies, 2 runs (22 atoms, 8×8×8 k-mesh, spin-polarised): 16 s (bands at 28 k-points) and 26 s (bands at 47 k-points) on 16 vCPUs (AMD EPYC).", "r²SCAN+U single point with density of states (22 atoms, 4×4×4 k-mesh, 8×8×8 k-mesh for the density of states, spin-polarised): 10 s on 16 vCPUs (AMD EPYC).", "r²SCAN+U+SOC single point with density of states (22 atoms, 4×4×4 k-mesh, 8×8×8 k-mesh for the density of states): 2.9 min on 16 vCPUs (AMD EPYC).", "Together these used 5.6 vCPU-hours."]}}